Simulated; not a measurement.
{"formula": "CrSbSe", "space_group": "P2_1/c", "property": "relaxed structure and formation energy", "method": {"name": "r²SCAN", "program": "dft", "known_error": "On compounds other than oxides and halides in our tests, it missed measured formation enthalpies by 0.06 eV per atom and volumes by 1.6% on average. Its competing phases and elements may have used any of our builds. Put on one zero, their energies agreed within 0.13 meV per atom in nine of ten, but about one magnetic run in fifty ended in another state."}, "notes": ["A learned potential took the relaxation's first steps, and DFT finished it. No distortion of lower symmetry was looked for, except any that an order of spins or orbitals brings, so the crystal may be unstable against one.", "The values with spin–orbit coupling rest on a further run, with no atom moved and the spins started along c. All the others leave it out.", "The hull is built from a list of measured and predicted phases of these elements, in the same method. Most of those were relaxed by a learned potential and then loosely by DFT, which in a few left the potential's cell as it was.", "In our tests the cohesive energies of 22 transition metals missed by 0.4 eV per atom on average, and a compound carries its elements' errors in proportion.", "Our list of phases has no other structure of this formula, so none was compared.", "Its gap is called direct or indirect in the zone of the magnetic cell, which is twice as large as the crystal's primitive cell and folds its bands.", "r²SCAN can choose the wrong magnetic order, or give one to a crystal that really has none."], "caution": "Some of these results are doubtful; see the notes after them.", "structure": {"cell": {"a": 6.656, "b": 6.432, "c": 6.551, "beta": 105.65}, "sites": [["Cr", "4e", 0.2275, 0.0107, 0.2389], ["Sb", "4e", 0.3577, 0.6263, 0.1513], ["Se", "4e", 0.1479, 0.1233, 0.8486]], "relaxed_in": "r²SCAN", "before_relaxation": {"source": "a calculated one from the Alexandria database", "space_group": "P2_1/c", "cell": {"a": 6.624, "b": 6.409, "c": 6.566, "beta": 105.96}, "sites": [["Cr", "4e", 0.2302, 0.0125, 0.2394], ["Sb", "4e", 0.3559, 0.629, 0.1488], ["Se", "4e", 0.1459, 0.126, 0.851]]}}, "values": {"formation_energy_eV_per_atom": -0.413, "energy_above_hull_meV_per_atom": 94, "cohesive_energy_eV_per_atom": 3.27, "band_gap_eV": 0.31, "gap_is_direct": true, "least_direct_gap_eV": 0.31, "density_g_per_cm3": 6.21, "volume_Å3_per_atom": 22.51, "magnetic_order": "antiferromagnetic", "kind_of_order_is_decided_in_this_method": true, "net_moment_μB_per_formula_unit": 0.0, "formation_energy_with_spin_orbit_eV_per_atom": -0.412, "band_gap_with_spin_orbit_eV": 0.32, "dimensions_of_bonding": 3, "is_polar": false, "nearest_neighbours_Å": {"Cr–Se": 2.56, "Sb–Se": 2.68}, "neighbours": {"Cr": "3 Se (2 at 2.56 and 1 at 2.57 Å) and 3 Sb (1 at 2.73, 1 at 2.75 and 1 at 2.76 Å)", "Sb": "1 Se at 2.68 Å and 3 Cr (1 at 2.73, 1 at 2.75 and 1 at 2.76 Å) [2 more Se at 3.66 to 3.73 Å]", "Se": "3 Cr (2 at 2.56 and 1 at 2.57 Å) and 1 Sb at 2.68 Å [SeCr₃Sb tetrahedron, angles 93 to 122°]"}, "shortest_distances_of_other_pairs_Å": {"Sb–Sb": 3.49, "Cr–Cr": 3.73}, "lowest_mixture_of_other_formulas": [{"formula": "Cr3Se4", "space_group": "C2/m", "share_of_atoms": 0.583, "formation_energy_eV_per_atom": -0.826, "structure_is_from": "the Materials Project"}, {"formula": "Sb", "share_of_atoms": 0.25}, {"formula": "CrSb", "space_group": "P6_3/mmc", "share_of_atoms": 0.167, "formation_energy_eV_per_atom": -0.147, "structure_is_from": "the Materials Project"}], "energy_above_that_mixture_meV_per_atom": 94}, "notes_on_the_results": {"notes": ["Through its 3 Se, Cr shares an edge with 1 Cr, and corners with 4 Cr (Cr–Se–Cr 121 to 122°). That count leaves out Sb.", "The formation energy is relative to antiferromagnetic bcc Cr, rhombohedral Sb and trigonal Se.", "Spin–orbit coupling changes the gap by at most a third, and on average narrows the direct gaps by under a third of the least one, so the bands are taken not to be inverted by it. Its band edges weren't searched for again with spin–orbit coupling, so its gap with that may be too wide.", "Without a U, the gap in r²SCAN of a compound with moments on an open d shell can be several times too narrow."]}, "run_times": {"relaxation_and_ground_state": ["The learned potential PET-OMat, first guess at the structure, which DFT may not use (12 atoms): 12 s on 4 vCPUs (AMD EPYC).", "r²SCAN single point, 2 runs (12 atoms): 16 s (36 k-points, spin-polarised) and 17 s (150 k-points, light settings) on 4 vCPUs (AMD EPYC).", "r²SCAN single point, 23 runs (spin-polarised): from 10 s (12 atoms, 150 k-points, light settings) to 58 s (24 atoms, 160 k-points) on 16 vCPUs (AMD EPYC), summing to 8.5 min.", "r²SCAN relaxation, 4 runs (spin-polarised): from 21 s (12 atoms, 72 k-points, 6 steps) to 47 s (24 atoms, 75 k-points, 4 steps) on 16 vCPUs (AMD EPYC), summing to 2.0 min.", "r²SCAN single point with band energies, 4 runs (24 atoms, spin-polarised): from 22 s (24 k-points, bands at 16 k-points) to 1.8 min (160 k-points, bands at 95 k-points) on 16 vCPUs (AMD EPYC), summing to 4.5 min.", "r²SCAN+SOC single point with band energies (24 atoms, 24 k-points, bands at 16 k-points): 2.0 min on 16 vCPUs (AMD EPYC).", "Together these used 4.6 vCPU-hours."]}}